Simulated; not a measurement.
{"formula": "C", "crystal": "diamond", "space_group": "Fd-3m", "property": "how much a point defect lowers the lattice thermal conductivity", "of": {"defect": "I on C's site", "site": "8a (0.125, 0.125, 0.125)", "charge": 2, "unpaired_electrons": 1, "guest's_distance_from_that_site_in_r²SCAN_Å": 0.16, "masses_amu": {"I": 126.9, "C": 12.0}, "1e20_per_cm3_as_percent_of_the_atoms": 0.056}, "series": ["Defects on C's site in diamond, at a charge of +2, as scatterers of heat", "I on C's site in diamond, at each charge, as a scatterer of heat", "I on C's site in different crystals, at a charge of +2, as a scatterer of heat"], "method": {"programs": "VASP 6.6.1 for the forces, phono3py 4.13 for three-phonon scattering and the Boltzmann equation, FourPhonon 1.3 for four-phonon scattering, and our own scripts for the sum over the three lowest branches, isotope scattering (by Tamura's formula), relaxations, force constants and T-matrix", "steps": ["The defect's spin and starting structure were taken from a separate search of ours in VASP, among several structures. By that search's energies in r²SCAN, set against HSE06's band edges, this is its stable charge for Fermi levels from 0.79 to 2.01 eV above the valence-band top, in a gap of 5.3 eV.", "It was relaxed in r²SCAN in supercells of 64 and 216 sites, and from r²SCAN's structure in HSE06 and in PBEsol in 64, each at that method's own lattice constants, in a uniform background charge, with its spin held. Since one k-point can distort a defect in the small supercell, r²SCAN relaxed it there with 4 symmetric ones, and the force that one alone then leaves was taken out of the other two methods' first relaxations. Its distances and stretching constants are given for the large supercell in r²SCAN, and for the small one in the other two. ", "In each of those, force constants were calculated for the guest and its first neighbours, and for any far-moved or spin-bearing atoms and their neighbours, by moves of ±0.02 Å, with symmetry used for equivalent atoms. In r²SCAN's small supercell that was done for the nearest 17 atoms, out to about the second neighbours, and every method takes the outer ones' part from there. HSE06 and PBEsol take the change from the small supercell to the large one from r²SCAN. Further out, to about 7 Å, the change in the force constants comes from the defect's strain and the pure crystal's third-order constants.", "Each phonon's rate of scattering is the T-matrix's, which holds to all orders for one defect in an endless crystal (after Mingo and others, 2010). It's averaged over the defect's orientations, multiplied by the concentration, and added to the phonon's other rates. A rate that is given for a frequency is a weighted mean over the phonons within about 12% of it, each scaled to it as the fourth power (or within about 20% and as the square, for the pure crystal's). So near a sharp resonance it can be far from the rate at that very frequency. Mass and bonds interfere, so their separate parts don't add up to the whole. A resonance here is a frequency at which one scattering channel's phase shift rises through an odd multiple of π/2, where that channel scatters as strongly as it can. It may be sharp or very broad, and is counted only if the shift goes on by at least 0.1π before it falls back. The shifts are found with the crystal's spectrum smoothed over about 0.2% of its highest frequency, so a resonance that needs a sharper feature of that spectrum, such as a flat band's edge, isn't counted. In 200 tests on coarser grids of frequencies and wavevectors, 96% gave the same result within 3%. In the others the lowest resonance moved by up to 60%, or was found on only one grid.", "The pure crystal was relaxed in each method, at 0 K and with no thermal expansion. HSE06's was relaxed in r²SCAN with the hybrid's change in the forces and stress added, as found in a supercell of 64 atoms.", "Its harmonic force constants come from moving each atom by ±0.02 Å, in r²SCAN in a supercell of 216 atoms. HSE06's and PBEsol's are those, plus the method's own difference from r²SCAN in 64 atoms. Each supercell has one k-point, away from Γ, and a cutoff of 420 eV.", "Its third- and fourth-order constants were fitted to the forces in small, randomly shaken supercells, in r²SCAN and in PBEsol. HSE06 has no fit of its own. It takes r²SCAN's, with the third order multiplied by 1.06, the ratio of the two methods' cubic forces in one shaken supercell.", "The conductivity is the lattice's alone, with three-phonon, four-phonon and natural isotope scattering, and is a mean over directions unless one is named. Relaxation times were summed over a mesh of 29,791 wavevectors, except in the three lowest branches, which our own script summed over 6,000 distinct ones that crowd towards Γ. There the three- and four-phonon rates are interpolated, with the three-phonon ones near Γ calculated on meshes two and four times as fine. For longer waves than were calculated, both are taken to fall as the square of the frequency. What the full solution of the Boltzmann equation adds to the relaxation times' result was taken from a mesh of 9,261 wavevectors, and the tunnelling between branches was added."], "known_error": "This method missed our pass mark against measurements at 300 K. For 11 impurities that give few free carriers, r²SCAN's added thermal resistivity is typically off by a factor of 1.6, either way, where the mark was 1.5. The worst three are off by 2.5 to 3, and the conductivity itself typically by 22%. Of 21 pairs of their samples that differ clearly, 15 are in the right order. A twelfth impurity gave no result. It's much worse for dopants that give free carriers. For five in Si, 3C-SiC and GaN, the measured added resistivity is typically four times r²SCAN's, and can be far more, probably because the carriers' own scattering is left out. So these values aren't those of a crystal with that many free carriers. The change in the force constants is cut off beyond the nearest atoms, in every method alike. Against r²SCAN's own forces for a frozen sound wave, on ten dopants, that put the bonds' part of the scattering off by about 10% in the middle of the acoustic band, and by a typical factor of 1.5 (2.7 at worst) at the lowest frequencies tested, either way. Against published calculations of 12 defects, r²SCAN's added resistivity is within 40% for nine. For three shallow dopants it's about two to four times smaller than theirs, which we haven't explained."}, "results": {"r²SCAN": {"mean_conductivity_at_300_K_without_free_carriers_W_per_m_K": {"pure": 2250, "1e17 per cm³": 2210, "1e18 per cm³": 1970, "1e19 per cm³": 1150, "1e20 per cm³": 319, "1e21 per cm³": 76.0}, "defects_per_cm3_that_lower_it_by": {"a tenth": 7.4e+17, "half": 1e+19}, "with_1e20_defects_per_cm3": {"fall_at_300_K_percent": 86, "added_thermal_resistivity_at_300_K_m_K_per_kW": 2.7, "conductivity_at_300_K_with_part_of_the_scattering_W_per_m_K": {"the change of mass alone": 508, "the change of the bonds alone": 429}, "other_conductivities_W_per_m_K": {"at 200 K": {"pure": 4770, "with_defects": 407}, "at 400 K": {"pure": 1540, "with_defects": 315}, "at 600 K": {"pure": 964, "with_defects": 306}, "with boundaries that limit free paths to 20 nm, at 300 K": {"pure": 77.9, "with_defects": 56.8}, "with boundaries that limit free paths to 100 nm, at 300 K": {"pure": 314, "with_defects": 131}, "with boundaries that limit free paths to 1000 nm, at 300 K": {"pure": 1220, "with_defects": 202}}, "below_which_half_of_the_heat_is_carried_by_relaxation_times_at_300_K": {"frequency_THz": {"pure": 14}, "free_path_nm": {"pure": 500}}, "mean_scattering_rates_of_phonons_at_300_K_per_ns": {"4 THz": {"by_their_mass_alone": 7.6, "in_the_pure_crystal": 4.3}, "6 THz": {"in_the_pure_crystal": 8.7}, "8 THz": {"by_their_mass_alone": 830, "in_the_pure_crystal": 13}, "12 THz": {"by_their_mass_alone": 99, "in_the_pure_crystal": 19}, "16 THz": {"by_their_mass_alone": 59, "in_the_pure_crystal": 21}, "24 THz": {"by_their_mass_alone": 76, "in_the_pure_crystal": 40}}}, "lowest_resonance": {"frequency_THz": 5.2}, "the_guest's_neighbours": [{"to": "3 C", "distance_Å": 1.92, "stretching_constant_eV_per_Å2": 20.1}, {"to": "1 C", "distance_Å": 1.94, "stretching_constant_eV_per_Å2": 21.7}], "C's_neighbours_in_the_pure_crystal": [{"to": "4 C", "distance_Å": 1.54, "stretching_constant_eV_per_Å2": 13.8}], "principal_stiffnesses_against_moving_that_atom_alone_eV_per_Å2": {"I": [41.8, 52.1, 52.1], "C in the pure crystal": [46.2, 46.2, 46.2]}}, "HSE06": {"mean_conductivity_at_300_K_without_free_carriers_W_per_m_K": {"pure": 2510, "1e17 per cm³": 2460, "1e18 per cm³": 2160, "1e19 per cm³": 1240, "1e20 per cm³": 344, "1e21 per cm³": 81.4}, "defects_per_cm3_that_lower_it_by": {"a tenth": 6.4e+17, "half": 9.6e+18}, "with_1e20_defects_per_cm3": {"fall_at_300_K_percent": 86, "added_thermal_resistivity_at_300_K_m_K_per_kW": 2.5, "conductivity_at_300_K_with_part_of_the_scattering_W_per_m_K": {"the change of mass alone": 539, "the change of the bonds alone": 473}, "other_conductivities_W_per_m_K": {"at 200 K": {"pure": 5440, "with_defects": 437}, "at 400 K": {"pure": 1700, "with_defects": 341}, "at 600 K": {"pure": 1060, "with_defects": 334}, "with boundaries that limit free paths to 20 nm, at 300 K": {"pure": 79.3, "with_defects": 58.4}, "with boundaries that limit free paths to 100 nm, at 300 K": {"pure": 323, "with_defects": 137}, "with boundaries that limit free paths to 1000 nm, at 300 K": {"pure": 1300, "with_defects": 213}}, "below_which_half_of_the_heat_is_carried_by_relaxation_times_at_300_K": {"frequency_THz": {"pure": 14}, "free_path_nm": {"pure": 580}}, "mean_scattering_rates_of_phonons_at_300_K_per_ns": {"4 THz": {"by_their_mass_alone": 7.0, "in_the_pure_crystal": 3.3}, "6 THz": {"in_the_pure_crystal": 6.9}, "8 THz": {"by_their_mass_alone": 900, "in_the_pure_crystal": 11}, "12 THz": {"by_their_mass_alone": 100, "in_the_pure_crystal": 17}, "16 THz": {"by_their_mass_alone": 60, "in_the_pure_crystal": 19}, "24 THz": {"by_their_mass_alone": 75, "in_the_pure_crystal": 38}}}, "lowest_resonance": {"frequency_THz": 5.2}, "the_guest's_neighbours": [{"to": "3 C", "distance_Å": 1.89, "stretching_constant_eV_per_Å2": 23.3}, {"to": "1 C", "distance_Å": 1.92, "stretching_constant_eV_per_Å2": 23.3}], "C's_neighbours_in_the_pure_crystal": [{"to": "4 C", "distance_Å": 1.53, "stretching_constant_eV_per_Å2": 15.6}], "principal_stiffnesses_against_moving_that_atom_alone_eV_per_Å2": {"I": [44.1, 54.2, 54.2], "C in the pure crystal": [48.9, 48.9, 48.9]}}, "PBEsol": {"mean_conductivity_at_300_K_without_free_carriers_W_per_m_K": {"pure": 2220, "1e17 per cm³": 2180, "1e18 per cm³": 1970, "1e19 per cm³": 1190, "1e20 per cm³": 328, "1e21 per cm³": 74.6}, "defects_per_cm3_that_lower_it_by": {"a tenth": 8.4e+17, "half": 1.2e+19}, "with_1e20_defects_per_cm3": {"fall_at_300_K_percent": 85, "added_thermal_resistivity_at_300_K_m_K_per_kW": 2.6, "conductivity_at_300_K_with_part_of_the_scattering_W_per_m_K": {"the change of mass alone": 508, "the change of the bonds alone": 427}, "other_conductivities_W_per_m_K": {"at 200 K": {"pure": 4770, "with_defects": 405}, "at 400 K": {"pure": 1510, "with_defects": 326}, "at 600 K": {"pure": 934, "with_defects": 315}, "with boundaries that limit free paths to 20 nm, at 300 K": {"pure": 79.5, "with_defects": 58.9}, "with boundaries that limit free paths to 100 nm, at 300 K": {"pure": 319, "with_defects": 138}, "with boundaries that limit free paths to 1000 nm, at 300 K": {"pure": 1210, "with_defects": 217}}, "below_which_half_of_the_heat_is_carried_by_relaxation_times_at_300_K": {"frequency_THz": {"pure": 14}, "free_path_nm": {"pure": 490}}, "mean_scattering_rates_of_phonons_at_300_K_per_ns": {"4 THz": {"by_their_mass_alone": 8.3, "in_the_pure_crystal": 4.1}, "6 THz": {"by_their_mass_alone": 200, "in_the_pure_crystal": 8.2}, "8 THz": {"by_their_mass_alone": 700, "in_the_pure_crystal": 13}, "12 THz": {"by_their_mass_alone": 92, "in_the_pure_crystal": 19}, "16 THz": {"by_their_mass_alone": 58, "in_the_pure_crystal": 22}, "24 THz": {"by_their_mass_alone": 80, "in_the_pure_crystal": 42}}}, "lowest_resonance": {"frequency_THz": 4.6}, "the_guest's_neighbours": [{"to": "3 C", "distance_Å": 1.92, "stretching_constant_eV_per_Å2": 20.5}, {"to": "1 C", "distance_Å": 1.93, "stretching_constant_eV_per_Å2": 23.7}], "C's_neighbours_in_the_pure_crystal": [{"to": "4 C", "distance_Å": 1.54, "stretching_constant_eV_per_Å2": 14.2}], "principal_stiffnesses_against_moving_that_atom_alone_eV_per_Å2": {"I": [37.7, 47.9, 47.9], "C in the pure crystal": [45.1, 45.1, 45.1]}}}, "structure": {"host": {"cell_in_Å": {"r²SCAN": {"a": 3.561}, "HSE06": {"a": 3.543}, "PBEsol": {"a": 3.555}}, "sites_in_r²SCAN": [["C", "8a", 0.125, 0.125, 0.125]], "origin_choice": 2, "starting_structure": "a measured one from the Crystallography Open Database"}, "the_guest's_place_in_r²SCAN_as_fractions_of_the_cell": [0.1, 0.1, 0.15], "nearby_atoms_in_r²SCAN_in_Å_from_the_guest_with_x_along_a_and_y_in_the_plane_of_a_and_b": [["I", 0.0, 0.0, 0.0], ["C", 1.27, -1.01, 1.02], ["C", -1.02, 1.27, 1.02], ["C", -1.02, -1.01, -1.27], ["C", 1.12, 1.12, -1.12], ["C", -1.75, -1.75, -0.13], ["C", -1.75, 0.13, 1.75], ["C", 0.13, -1.75, 1.75], ["C", 0.08, 1.96, 1.76], ["C", 0.08, -1.76, -1.96], ["C", -1.76, 0.08, -1.96], ["C", -1.76, 1.96, -0.08], ["C", 1.96, -1.76, -0.08], ["C", 1.96, 0.08, 1.76], ["C", 1.91, 1.91, -0.09], ["C", 1.91, 0.09, -1.91], ["C", 0.09, 1.91, -1.91]]}, "notes": {"on all the methods": ["These values are for this defect alone, spread at random, with no clusters or precipitates. The higher concentrations may be far more than the crystal can dissolve.", "A charged defect comes with free carriers or with other defects that balance its charge, and their own scattering is left out, as is any heat that carriers conduct. For a shallow dopant, the free carriers can scatter more than the dopant does.", "Scattering by the defect's spin, or by its hopping between equivalent distortions, is left out.", "Spin–orbit coupling is left out.", "In r²SCAN, the added resistivity at 1e20 per cm³ changes by 1.3% without the finest mesh of wavevectors, by relaxation times, and by 0.19% if the second neighbours' own force constants come from the strain alone.", "In the small supercell, one k-point leaves a force of up to 0.40 eV/Å in r²SCAN on the structure that was relaxed with several. So the defect feels its periodic images strongly there, and the other methods' differences from r²SCAN are less sure.", "The pure crystal's own force constants and scattering rates were calculated once beforehand, in 65 core-hours, which the runs below leave out.", "VASP prints its BRMIX warning once in a charged cell's first, rough run, since that starts from neutral atoms' density. That one is harmless."], "on r²SCAN": ["Left free, it lost some of the symmetry of r²SCAN's structure in the small supercell, but gained under 1 meV by that. The single k-point lacks that symmetry too and is the likely cause, so it was relaxed again with the symmetry held, and that is the structure used."], "on HSE06": ["Force constants that should be equal differ from their mean by up to 2.77 eV/Å², or 5.7% of a host atom's stiffness, so they are rough.", "Left free, it lost some of the symmetry of r²SCAN's structure in the small supercell, but gained under 1 meV by that. The single k-point lacks that symmetry too and is the likely cause, so it was relaxed again with the symmetry held, and that is the structure used."], "on PBEsol": ["Force constants that should be equal differ from their mean by up to 2.70 eV/Å², or 6% of a host atom's stiffness, so they are rough.", "Relaxed with one k-point, it left r²SCAN's structure. So it was relaxed again with 4 symmetric ones, from both structures. The lower result is used, or that from r²SCAN's if they lie within 3 meV. That structure lies within 0.02 Å of r²SCAN's."]}, "run_times": ["r²SCAN relaxation in VASP, 3 runs (64 to 216 atoms): 434 to 1,034 s each on 32 vCPUs (AMD EPYC).", "r²SCAN relaxation in VASP (64 atoms): 60 s on 16 vCPUs (AMD EPYC).", "r²SCAN force constants in VASP, 2 runs (64 atoms): 1,036 to 2,330 s each on 16 vCPUs (AMD EPYC).", "the change in the force constants, and the supercell's stability, 16 runs: 1 to 3 s each on 4 vCPUs (AMD EPYC, Intel Xeon).", "r²SCAN force constants in VASP, 5 runs (216 atoms): 938 to 1,550 s each on 32 vCPUs (AMD EPYC, Intel Xeon).", "the change in the force constants, matched between the supercells, 3 runs: 2 s each on 4 vCPUs (AMD EPYC, Intel Xeon).", "the T-matrix, and the Boltzmann equation in phono3py, 3 runs: 258 to 451 s each on 16 vCPUs (AMD EPYC).", "the scattering's phase shifts, for any resonances, 3 runs: 115 to 152 s each on 16 vCPUs (AMD EPYC, Intel Xeon).", "HSE06 relaxation in VASP, 2 runs (64 atoms): 295 to 525 s each on 16 vCPUs (AMD EPYC, Intel Xeon).", "HSE06 single point, with the orbitals' phases, in VASP (64 atoms): 160 s on 16 vCPUs (Intel Xeon).", "HSE06 force constants in VASP, 3 runs (64 atoms): 1,469 to 2,677 s each on 16 vCPUs (Intel Xeon).", "PBEsol relaxation in VASP, 4 runs (64 atoms): 29 to 218 s each on 16 vCPUs (AMD EPYC, Intel Xeon).", "PBEsol force constants in VASP, 3 runs (64 atoms): 349 to 547 s each on 16 vCPUs (Intel Xeon).", "PBEsol relaxation in VASP, 2 runs (64 atoms): 87 to 321 s each on 32 vCPUs (AMD EPYC)."]}